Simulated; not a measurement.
{"step": "HCOOH* → COOH* + H*", "covered_by": "O*, 10 in the cell, or 9.8 a nm²", "face": "Ru(0001)", "about": "Part of a network of reactions for the thermal atomic layer deposition of Ru on itself. The slab was cut from the crystal at rev-vdW-DF2's lattice (a = 2.711, c = 4.276 Å), and is 6.4 Å thick, with its lowest 50% of atoms held. In rev-vdW-DF2's tests of this slab with Cl, CO and an adatom, a finer k-mesh than the energies' moved an energy of adsorption by up to 0.01 eV (0.5%), a wider cell (where the site was the same) by 0.01 eV (0.6%), and more held layers by 0.07 eV (3.3%), where the percentages are of those energies' mean size.", "method": "Plane-wave PAW DFT in our DFT code. rev-vdW-DF2 made the structures and vibrations, from starts that learned potentials proposed, and r²SCAN+rVV10, optB88-vdW and RPBE are single points on those structures. optB88-vdW is close kin to rev-vdW-DF2, so their agreement shows little. RPBE has no dispersion, so it binds large fragments too weakly, to the slab and to each other. A star marks what is adsorbed. Energies are electronic, with no zero-point energy unless they say so. PET-MAD ran with D3 dispersion. The slab is Ru64, with its lowest 32 atoms held, in a cell of 1.02 nm² by 22.5 Å, with a dipole correction. Its k-mesh is 2×2 shifted for structures and 3×3 shifted for energies, which are extrapolated from a Gaussian smearing of 0.2 eV. Each energy had a search for lower electronic states. rev-vdW-DF2's also tested for a magnet, and the other methods have spin only where it found one. In a bond or a structure the slab's atoms are marked (s) and the layer's (l), and z is from the slab's highest atom under the layer alone. Atoms count as bonded within 1.22 times the sum of their covalent radii plus 0.1 Å, and hollows of different stacking aren't told apart. Wavenumbers are with the slab held still, so by the reduced mass the stretch of a bond to one of its atoms is too low, by up to about half where that atom is much the lighter. The layer is held still too, so the stretch of a heavy atom's bond to one of its light atoms can be several times too low. The layer's copies are spectators, and whatever the equation names is added to them. Every structure has that same count, which stay whole on the slab but are arranged anew, and its energy is taken against the layer alone, as its own search arranged it, which needn't be the lowest way. What is added can squeeze the spectators into the rest of a small cell, which can cost more than on a wide face at this coverage. Only a metal atom that is added, bare or in a complex, may bond to spectators, and not if one of its ligands is their like. Any other bond to one counts as another species, and so as another step. Whether such a layer would form, or last at a process's temperature, isn't tested here. Each reactant and product is at its lowest found, in a cell of its own with the whole layer.", "the_layer_alone_in_rev-vdW-DF2": {"copies_by_their_bonds": {"O to 3 Ru": 10}}, "search": "The learned potential PET-MAD began 18 scans and 40 guesses with the bonds half made, tried tops in 64 further arrangements of the spectators, and refined the lowest. DFT tried 3 of its lowest paths, and a lower one may exist. Moves between sites, of the spectators too, are taken to be faster than the step.", "known_errors": ["Against 15 barriers of small molecules on Ru, Rh, Ir and NiAl, derived from measurements (three are those of functionals that match molecular beams, one of them RPBE), the mean absolute error was 0.41 eV (46% of the mean size) in rev-vdW-DF2, 0.50 (55%) in r²SCAN+rVV10, 0.35 (39%) in optB88-vdW and 0.16 (18%) in RPBE. On average rev-vdW-DF2 put the 7 from the gas 0.56 eV (77%) too low, the 5 splittings on the surface 0.29 eV (31%) too low and the 3 recombinations 0.28 eV (22%) too high. In rev-vdW-DF2, 29 differences between them of over 0.2 eV (0.87 on average) were 58% off, and 86% had the right sign. So rev-vdW-DF2 missed our pass mark (0.2 eV and 25%, with differences under 50% off and 85% right in sign). RPBE met it. Trends between faces are barely tested. No measured case had a halogen, a precursor or a large ligand, or was on Mo or a silicide.", "That check is of clean faces. Among spectators only two values were checked, water's binding among O on Ru and CO's barrier to burning among O on Rh (with 0.44 of a layer, against the measured 0.5), and the mean absolute error was 0.18 eV (20% of the mean size) in rev-vdW-DF2, 0.33 (37%) in r²SCAN+rVV10, 0.18 (21%) in optB88-vdW and 0.27 (30%) in RPBE. These are too few for a pass.", "A lower arrangement may exist. A fragment that is no step's reactant has seldom had such a start.", "Of 161 random states and tops on covered faces, a search twice as long from another seed found one lower by over 0.1 eV for 29 (18%), by 1.12 eV at most, and only a higher one for 25. It found one for 1 of the 2 that had none.", "In 14 random cases with no spin in the narrower cells, VASP's r²SCAN+rVV10 gave the saddles' heights over their two ends within 0.008 eV of this program's on average (1.0% of their mean size), and 0.04 eV at worst."], "outcome": "The top is a saddle that was converged on DFT's forces, with a negative curvature along its mode. DFT relaxations from its two sides gave the structures before and after it. Those could stop at 0.05 eV/Å, so either may be a shelf and no true minimum.", "top_above_the_reactants_eV": {"covered": {"rev-vdW-DF2": 1.06, "r²SCAN+rVV10": 1.07, "optB88-vdW": 1.15, "RPBE": 1.26, "range": "0.20 eV, 18% of their mean size (0.09 eV without RPBE)"}, "clean": {"rev-vdW-DF2": 0.22, "r²SCAN+rVV10": 0.06, "optB88-vdW": 0.34, "RPBE": 0.55}}, "top_above_the_free_molecule_eV": {"covered": {"rev-vdW-DF2": 0.14, "r²SCAN+rVV10": -0.14, "optB88-vdW": 0.18, "RPBE": 1.15, "range": "1.29 eV, 320% of their mean size (0.32 eV without RPBE)", "signs": "differ"}, "clean": {"rev-vdW-DF2": -0.62, "r²SCAN+rVV10": -0.96, "optB88-vdW": -0.52, "RPBE": 0.36}}, "top_above_the_products_eV": {"covered": {"rev-vdW-DF2": 0.89, "r²SCAN+rVV10": 0.89, "optB88-vdW": 0.86, "RPBE": 0.93, "range": "0.07 eV, 8% of their mean size (0.03 eV without RPBE)"}, "clean": {"rev-vdW-DF2": 0.96, "r²SCAN+rVV10": 0.91, "optB88-vdW": 0.98, "RPBE": 1.09}}, "reaction_energy_eV": {"covered": {"rev-vdW-DF2": 0.17, "r²SCAN+rVV10": 0.17, "optB88-vdW": 0.29, "RPBE": 0.33, "range": "0.16 eV, 67% of their mean size (0.12 eV without RPBE)", "signs": "agree"}, "clean": {"rev-vdW-DF2": -0.73, "r²SCAN+rVV10": -0.86, "optB88-vdW": -0.64, "RPBE": -0.55}}, "rise_of_the_top_from_the_clean_face_eV": {"rev-vdW-DF2": 0.76, "r²SCAN+rVV10": 0.82, "optB88-vdW": 0.7, "RPBE": 0.78, "range": "0.12 eV, 16% of their mean size (0.12 eV without RPBE)", "signs": "agree"}, "rates": {"about": "By transition-state theory, at kT/h over the highest in free energy of the top and the two sides, with no tunnelling, diffusion or count of equivalent paths. Where two fragments meet, a constant is per site, and is to be multiplied by both coverages. The adsorbate's atoms vibrate harmonically on a rigid slab, with imaginary modes and those under 50 cm⁻¹ raised to that, which understates the entropy of what is loosely bound. They leave out the layer's own vibrations and the entropy of its arrangements.", "°C": [200, 300, 400], "forward": {"rev-vdW-DF2_zero_point_change_to_the_top_eV": -0.08, "rev-vdW-DF2_prefactor_over_the_top_at_300_°C_per_s": "1.8e+12", "log10_rate_constant_per_s": {"rev-vdW-DF2": [1.7, 3.6, 4.9], "r²SCAN+rVV10": [1.7, 3.6, 4.9], "optB88-vdW": [0.8, 2.8, 4.2], "RPBE": [-0.3, 1.9, 3.4], "range": [2.0, 1.7, 1.5], "range_without_RPBE": [0.9, 0.8, 0.7]}}, "backward": {"rev-vdW-DF2_zero_point_change_to_the_top_eV": 0.04, "rev-vdW-DF2_prefactor_over_the_top_at_300_°C_per_s": "7.6e+12", "log10_rate_constant_per_s": {"rev-vdW-DF2": [3.0, 4.7, 5.9], "r²SCAN+rVV10": [2.9, 4.7, 5.9], "optB88-vdW": [3.3, 5.0, 6.2], "RPBE": [2.6, 4.4, 5.7], "range": [0.7, 0.6, 0.5], "range_without_RPBE": [0.4, 0.3, 0.3]}}, "from_the_gas": {"about": "Of an ideal gas that is trapped at every collision, and then either leaves or takes this step, on 15 sites a nm². It assumes a free way to where the path begins, which may be a ready hole in the layer, so the real chance may be orders of magnitude lower.", "collisions_per_site_and_s_at_10_Pa": [12000.0, 11000.0, 10000.0], "log10_chance_per_collision_if_the_way_in_is_free": {"rev-vdW-DF2": [-5.9, -5.6, -5.4], "r²SCAN+rVV10": [-2.9, -3.1, -3.2], "optB88-vdW": [-6.3, -6.0, -5.6], "RPBE": [-16.6, -14.4, -12.8], "range": [13.7, 11.3, 9.6], "range_without_RPBE": [3.4, 2.9, 2.4]}}}, "in_rev-vdW-DF2": {"apart": {"HCOOH*": "O to 1 Ru", "H*": "H to 3 Ru", "COOH*": "O to 1 Ru; C to 1 Ru"}, "along_the_path": {"before": {"eV_against_the_top_on_the_structures_mesh": -0.44, "parting_C2–H3_Å": 1.1, "bonded": "O to 1 Ru"}, "top": {"eV_against_the_top_on_the_structures_mesh": 0.0, "parting_C2–H3_Å": 1.21, "bonded": "O to 1 Ru; C to 1 Ru; H to 1 Ru"}, "after": {"eV_against_the_top_on_the_structures_mesh": -0.67, "parting_C2–H3_Å": 2.5, "bonded": "O to 1 Ru; C to 1 Ru; H to 3 Ru"}}, "at_the_top": {"bonds_to_the_slab_Å": {"O1–Ru(s)": [2.17], "C2–Ru(s)": [2.26], "H3–Ru(s)": [1.84]}, "own_bonds_Å": {"O1–C2": 1.26, "C2–H3": 1.21, "C2–O4": 1.33, "O4–H5": 0.98}, "bader_charge_e": -0.14, "bader_charges_e": {"O1": -1.07, "C2": 1.33, "H3": 0.06, "O4": -1.05, "H5": 0.6}, "work_function_eV": {"the_layer_alone": 6.38, "with_it": 5.68}, "wavenumbers_cm-1": "35i 83 115 188 226 319 545 627 928 1059 1244 1334 1468 1873 3552", "to_the_nearest_spectators_Å": ["H3–O(l) 2.64", "O4–O(l) 3.24", "O1–O(l) 3.40"], "structure_Å": "O1 0.00 0.00 1.98; C2 -0.79 -0.98 1.97; H3 -0.41 -2.10 1.69; O4 -1.74 -1.12 2.90; H5 -1.85 -0.27 3.37; Ru(s) 0.40 0.33 -0.13; Ru(s) -0.93 -1.95 -0.06; O(l) 1.75 -3.52 1.17; O(l) -3.49 1.04 1.23; O(l) 3.07 -1.21 1.17"}}, "doubts": ["The barrier to getting through the layer from the gas has no estimate here, and may be what limits this step."], "run_times": ["a search for a fragment's layers with the learned potential PET-MAD (82 atoms): 707 s on 16 vCPUs (AMD EPYC).", "anneals by molecular dynamics, and relaxations with a learned potential, and not DFT (74 atoms): 107 s on one shared H100.", "relaxations with a learned potential, and not DFT (74 atoms): 1 s on one shared H100.", "rev-vdW-DF2 relaxation of a slab in our DFT code, 4 runs (74 atoms): 36 to 42 s each on 16 vCPUs (AMD EPYC).", "rev-vdW-DF2 single point on a slab in our DFT code, with a search for lower electronic states, 3 runs (74 to 79 atoms): 18 to 744 s each on 16 vCPUs (AMD EPYC, Intel Xeon).", "a search for a fragment's poses with the learned potential PET-MAD (69 atoms): 489 s on 16 vCPUs (AMD EPYC).", "a search for a step's saddles with the learned potential PET-MAD, 2 runs (69 to 79 atoms): 1,290 to 1,507 s each on 16 vCPUs (AMD EPYC).", "a search for a fragment's poses among spectators with the learned potential PET-MAD (79 atoms): 262 s on 16 vCPUs (Intel Xeon).", "rev-vdW-DF2 search for a saddle and its ends in our DFT code, with the learned potential PET-MAD choosing the steps (79 atoms): 1,030 s on 16 vCPUs (Intel Xeon).", "r²SCAN+rVV10 single point on a slab in our DFT code, with a search for lower electronic states, 2 runs (74 to 79 atoms): 125 to 138 s each on 16 vCPUs (AMD EPYC).", "optB88-vdW single point on a slab in our DFT code, with a search for lower electronic states, 2 runs (74 to 79 atoms): 40 to 47 s each on 16 vCPUs (AMD EPYC).", "RPBE single point on a slab in our DFT code, with a search for lower electronic states, 2 runs (74 to 79 atoms): 33 to 122 s each on 16 vCPUs (AMD EPYC, Intel Xeon).", "rev-vdW-DF2 force constants of an adsorbate by finite differences in our DFT code (79 atoms): 653 s on 16 vCPUs (Intel Xeon)."]}